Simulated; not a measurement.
{"property": "binding energies and charge levels of a defect pair", "host": "orthorhombic Si₂N₂O", "formula": "Si2N2O", "space_group": "Cmc2_1", "defect": "P on a site of Si next to P on a site of Si", "symbol": "P_Si–P_Si", "method": "The defects' values and the gaps are calculated by DFT, and not measured. The main ones are the hybrid HSE06's, with PBE0's and r²SCAN's beside them where those were obtained. The program is the DFT code, a plane-wave PAW code, at 420 eV, with one mean-value k-point in each supercell. In every functional the cell is held at r²SCAN's lattice, and the host's sites and the distances between them are r²SCAN's. At each charge r²SCAN relaxed many starts in the small cell (sites, bonds made or broken, spins and random moves), and the best of those in the main cell. HSE06 then relaxed the best few at the charges that might be stable, with further starts where a carrier might settle on one atom. PBE0, whose gap is wider, relaxed HSE06's lowest states again. Charged cells have Kumagai and Oba's correction (Phys. Rev. B 89, 195205), by our own code, with the static permittivity. Band edges are the perfect crystal's in the same functional, a hybrid's from a coarse mesh plus r²SCAN's change to a fine one, and they aren't shifted to the measured gap. As a check of the size, r²SCAN's lowest structures were relaxed again in the large cell. There is no spin–orbit coupling, dispersion term or vibrational energy. Each run's spin is collinear and fixed. Open shells with no net spin were tried only on dangling bonds in a covalent crystal, or where some moments had turned over by themselves. Holes on separate anions were mostly tried only with parallel spins, so their net spin is undecided.", "known_error": "Against 60 measured levels of pairs, most of them in Si and none a deep one in an oxide, this method's HSE06 missed by 0.09 eV on average and by at most 0.42, so close levels or spins may be in the wrong order, and 14 of the 60 came out metastable or at or beyond a band's edge. Against 18 measured binding energies HSE06 missed by 0.21 eV on average and by at most 0.74, nearly always binding too strongly. Other functionals' values weren't checked against measurements. Levels in wide-gap oxides and nitrides are probably less sure, since they move with the share of exact exchange. The large cell moved about 95% of r²SCAN's levels and bindings by 0.09 eV or less, though it tends to move a layered host's further. Searching 61 defects again, with three times the random moves, found a lower state in HSE06 for 5 of them, by 0.2 to 0.5 eV, and at 7 of 183 stable charges.", "definitions": "The two parts are nearest neighbours of their kinds of site, and an interstitial lies beside its partner or on an atom beside it. A binding energy is the separate parts' energy less the pair's, so it's positive where they attract. At a fixed charge the parts share it in the cheapest way that their counted states allow, which may leave a hole (h⁺) or an electron (e⁻) to the crystal. At a given Fermi level each has its own stable charge, and electrons come and go at that level. A neutral defect is the lowest of its neutral state and its charged ones with their carriers given to the crystal, at the band's edge or self-trapped. Each charge has the lowest sites, shape and spin that were found for it, so a level may join states on unlike sites. Levels are thermodynamic. Stable charges, structures and unlabelled values are HSE06's. A level at or just beyond an edge is of a localised state, and may lie inside the real gap, above all where HSE06's is too narrow. Another functional's values are for the same charges, from its own valence band, and may lie outside its own gap. They're left out where no such state was obtained in it, or its lowest isn't counted. A state isn't counted if a carrier has over 30% of its weight spread on the far half of the atoms, so shallow, hydrogen-like levels are missing, and such a donor or acceptor shows as charged across the gap. Nor is one in which the host breaks down at an extreme charge, by joining its anions with more holes than the parts bring or by further atoms leaving their sites, though most that have a milder charge's shape do count, as do most pairs with v_O at +2. Such states weren't searched in full. A state's energy is its cell's less the perfect cell's, with its electrons exchanged at the valence band's top and no reservoir for its atoms. Its nearest atoms are in Å from its middle. An atom's moment is the spin in its share of the cell, which can be a neighbour's dangling bond's. A small v is a vacancy.", "notes_with_values_in_HSE06_unless_they_name_another_method": ["Some of these results are doubtful; see the notes after them."], "band_gap_eV": {"HSE06": 6.61, "PBE0": 7.36, "r2SCAN": 5.61}, "binding_energies": {"at_fixed_charge": [{"reaction": "P_Si(+1) + P_Si(+1) → P_Si–P_Si(+2)", "binding_eV": {"HSE06": -0.86, "PBE0": -0.86, "r2SCAN": -0.85, "r2SCAN_in_the_large_cell": -0.85}}, {"reaction": "P_Si(-1) + P_Si(+1) → P_Si–P_Si(0)", "binding_eV": {"HSE06": 1.89, "PBE0": 1.89, "r2SCAN": 1.87, "r2SCAN_in_the_large_cell": 1.9}}, {"reaction": "P_Si(-1) + P_Si(-1) → P_Si–P_Si(-2)", "binding_eV": {"HSE06": 0.28, "PBE0": 0.28, "r2SCAN": 0.27, "r2SCAN_in_the_large_cell": 0.3}}, {"reaction": "P_Si(-3) + P_Si(-1) → P_Si–P_Si(-4)", "binding_eV": {"HSE06": -0.28, "PBE0": -0.29, "r2SCAN": -0.35, "r2SCAN_in_the_large_cell": -0.37}}], "by_fermi_level_in_HSE06": [{"fermi_level": "the valence band's top", "reaction": "P_Si(+1) + P_Si(+1) → P_Si–P_Si(+2)", "binding_eV": {"HSE06": -0.86}}, {"fermi_level": "mid-gap", "reaction": "P_Si(+1) + P_Si(+1) → P_Si–P_Si(+2)", "binding_eV": {"HSE06": -0.86}}, {"fermi_level": "the conduction band's bottom", "reaction": "P_Si(-3) + P_Si(-3) → P_Si–P_Si(-4) + 2 e⁻", "binding_eV": {"HSE06": -1.46}}], "between_neutral_defects_in_HSE06": {"binding_eV": {"HSE06": 3.31}, "with_their_carriers_in_the_crystal": []}}, "stable_charges_in_HSE06": [2, 0, -2, -4], "charge_transition_levels": [{"transition": "(+2/0)", "above_valence_band_eV": {"HSE06": 3.31, "PBE0": 3.7, "r2SCAN": 2.6, "r2SCAN_in_the_large_cell": 2.59}, "below_conduction_band_in_HSE06_eV": 3.29}, {"transition": "(0/-2)", "above_valence_band_eV": {"HSE06": 5.49, "PBE0": 5.88, "r2SCAN": 4.77, "r2SCAN_in_the_large_cell": 4.77}, "below_conduction_band_in_HSE06_eV": 1.12}, {"transition": "(-2/-4)", "above_valence_band_eV": {"HSE06": 6.29, "PBE0": 6.69, "r2SCAN": 5.6, "r2SCAN_in_the_large_cell": 5.6}, "below_conduction_band_in_HSE06_eV": 0.31}], "levels_of_metastable_charges_between": [{"transition": "(+2/+1)", "above_valence_band_eV": {"HSE06": 4.03, "r2SCAN": 3.26}, "below_conduction_band_in_HSE06_eV": 2.57}, {"transition": "(+1/0)", "above_valence_band_eV": {"HSE06": 2.59, "r2SCAN": 1.95}, "below_conduction_band_in_HSE06_eV": 4.02}, {"transition": "(0/-1)", "above_valence_band_eV": {"HSE06": 5.79, "r2SCAN": 4.98}, "below_conduction_band_in_HSE06_eV": 0.81}, {"transition": "(-1/-2)", "above_valence_band_eV": {"HSE06": 5.19, "r2SCAN": 4.56}, "below_conduction_band_in_HSE06_eV": 1.42}, {"transition": "(-3/-4)", "above_valence_band_eV": {"HSE06": 5.78, "r2SCAN": 5.23}, "below_conduction_band_in_HSE06_eV": 0.83}], "parts_alone": {"P_Si": {"stable_charges_in_HSE06": [1, -1, -3], "charge_transition_levels": [{"transition": "(+1/-1)", "above_valence_band_eV": {"HSE06": 4.68, "PBE0": 5.07, "r2SCAN": 3.96, "r2SCAN_in_the_large_cell": 3.97}, "below_conduction_band_in_HSE06_eV": 1.92}, {"transition": "(-1/-3)", "above_valence_band_eV": {"HSE06": 6.01, "PBE0": 6.41, "r2SCAN": 5.29, "r2SCAN_in_the_large_cell": 5.27}, "below_conduction_band_in_HSE06_eV": 0.59}], "levels_of_metastable_charges_between": [{"transition": "(+1/0)", "above_valence_band_eV": {"HSE06": 5.4, "r2SCAN": 4.61}, "below_conduction_band_in_HSE06_eV": 1.21}, {"transition": "(0/-1)", "above_valence_band_eV": {"HSE06": 3.97, "r2SCAN": 3.32}, "below_conduction_band_in_HSE06_eV": 2.64}, {"transition": "(-1/-2)", "above_valence_band_eV": {"HSE06": 6.38, "PBE0": 6.76, "r2SCAN": 5.57, "r2SCAN_in_the_large_cell": 5.59}, "below_conduction_band_in_HSE06_eV": 0.23}, {"transition": "(-2/-3)", "above_valence_band_eV": {"HSE06": 5.65, "PBE0": 6.05, "r2SCAN": 5.0, "r2SCAN_in_the_large_cell": 4.95}, "below_conduction_band_in_HSE06_eV": 0.95}]}}, "states": [{"method": "HSE06", "charge": 2, "stable_for_fermi_levels_eV": [0.0, 3.31], "net_spin_μB": 0, "structure": "One P lies on a 4-fold site of Si, with 1 O at 1.54 Å and 3 N at 1.62 to 1.69 Å. One P lies on a 4-fold site of Si, with 1 O at 1.54 Å and 3 N at 1.63 to 1.69 Å. Those two atoms are 3.01 Å apart.", "energy_eV": {"HSE06": -239.506}, "of_which_Kumagai_Oba_correction_eV": 1.049, "nearest_atoms": ["P 0.62 -1.37 0.00", "P -0.62 1.37 0.00", "O 2.13 -1.59 0.24", "O -2.12 1.06 0.23", "N 0.27 -1.24 -1.58", "N -0.25 1.50 -1.58", "N -0.21 -2.56 0.73", "N -0.23 2.77 0.75", "N 0.24 0.11 0.72"], "next_state_found": {"method": "HSE06", "higher_by_eV": {"HSE06": 0.1}, "net_spin_μB": 0, "structure": "One P lies on a 4-fold site of Si, with 1 O at 1.62 Å and 3 N at 1.62 to 1.63 Å. One P lies on a 4-fold site of Si, with 1 O at 1.62 Å and 3 N at 1.62 to 1.63 Å. Those two atoms are 3.17 Å apart."}}, {"method": "HSE06", "charge": 1, "stable_for_fermi_levels_eV": null, "net_spin_μB": 1, "structure": "One P lies on a 4-fold site of Si, with 3 N at 1.66 to 1.67 Å. One P lies on a 4-fold site of Si, with 1 O at 1.49 Å and 3 N at 1.66 Å. Those two atoms are 3.44 Å apart. Its largest moments, in μB, are 0.46 on P, 0.17 on O and 0.11 on N.", "energy_eV": {"HSE06": -235.472}, "of_which_Kumagai_Oba_correction_eV": 0.255}, {"method": "HSE06", "charge": 0, "stable_for_fermi_levels_eV": [3.31, 5.49], "net_spin_μB": 0, "structure": "One P lies between the sites, with 1 O at 1.60 Å and 2 N at 1.75 to 1.77 Å. One P lies on a 4-fold site of Si, with 3 N at 1.53 to 1.68 Å and 1 O at 1.57 Å. A 4-fold site of Si is empty, 1.21 Å from the P and 3.06 Å from the P. Those two atoms are 4.21 Å apart.", "energy_eV": {"HSE06": -232.881}, "of_which_Kumagai_Oba_correction_eV": 0, "nearest_atoms": ["P 0.81 1.58 -0.30", "P -1.04 -2.18 0.18", "N -0.26 -1.07 0.90", "O -2.59 -1.94 0.29", "O 1.78 0.56 0.47", "N -0.68 -2.28 -1.44", "N -0.52 1.92 0.80", "N -0.02 0.62 -1.53", "N -0.77 -3.69 0.84"], "next_state_found": {"method": "HSE06", "higher_by_eV": {"HSE06": 0.06}, "net_spin_μB": 0, "structure": "One P lies between the sites, with 1 O at 1.60 Å and 2 N at 1.76 to 1.77 Å. One P lies on a 4-fold site of Si, with 3 N at 1.53 to 1.67 Å and 1 O at 1.59 Å. A 4-fold site of Si is empty, 1.21 Å from the P and 2.91 Å from the P. Those two atoms are 3.92 Å apart."}}, {"method": "HSE06", "charge": -1, "stable_for_fermi_levels_eV": null, "net_spin_μB": 1, "structure": "One P lies between the sites, with 1 O at 1.61 Å and 1 N at 1.73 Å. One P lies on a 4-fold site of Si, with 3 N at 1.53 to 1.69 Å and 1 O at 1.58 Å. A 4-fold site of Si is empty, 1.85 Å from the P and 3.03 Å from the P. Those two atoms are 4.84 Å apart. Its largest moments, in μB, are 0.67 on P.", "energy_eV": {"HSE06": -227.088}, "of_which_Kumagai_Oba_correction_eV": 0.272}, {"method": "HSE06", "charge": -2, "stable_for_fermi_levels_eV": [5.49, 6.29], "net_spin_μB": 0, "structure": "One P lies between the sites, with 1 O at 1.69 Å and 1 N at 1.82 Å. One P lies on a 4-fold site of Si, with 3 N at 1.52 to 1.69 Å and 1 O at 1.59 Å. A 4-fold site of Si is empty, 2.05 Å from the P and 3.04 Å from the P. Those two atoms are 5.01 Å apart.", "energy_eV": {"HSE06": -221.901}, "of_which_Kumagai_Oba_correction_eV": 1.036, "nearest_atoms": ["P 1.03 2.05 0.44", "P -1.14 -2.41 -0.21", "N -0.35 -1.34 0.53", "O -2.71 -2.17 -0.07", "N -0.81 -2.55 -1.82", "O 1.72 0.51 0.32", "N -0.90 -3.94 0.48", "N -0.75 1.70 0.52", "N -0.15 0.29 -2.07"], "next_state_found": {"method": "HSE06", "higher_by_eV": {"HSE06": 0.39}, "net_spin_μB": 0, "structure": "One P lies between the sites, with 1 O at 1.60 Å and 2 N at 1.72 to 1.78 Å. One P lies between the sites, with 1 O at 1.66 Å and 2 N at 1.75 to 1.81 Å. A 4-fold site of Si is empty, 3.33 Å from the P and 1.27 Å from the P. A 4-fold site of Si is empty, 1.12 Å from the P and 2.48 Å from the P. The two empty sites are 2.96 Å apart. Those two atoms are 3.21 Å apart."}}, {"method": "HSE06", "charge": -3, "stable_for_fermi_levels_eV": null, "net_spin_μB": 1, "structure": "One P lies between the sites, with 1 O at 1.64 Å and 1 N at 1.71 Å. One P lies between the sites, with 1 O at 1.65 Å and 2 N at 1.75 to 1.76 Å. A 4-fold site of Si is empty, 2.42 Å from the P and 1.24 Å from the P. A 4-fold site of Si is empty, 1.93 Å from the P and 2.58 Å from the P. The two empty sites are 2.96 Å apart. Those two atoms are 2.88 Å apart. Its largest moments, in μB, are 0.65 on P and 0.10 on O.", "energy_eV": {"HSE06": -215.096}, "of_which_Kumagai_Oba_correction_eV": 2.195}, {"method": "HSE06", "charge": -4, "stable_for_fermi_levels_eV": [6.29, 6.61], "net_spin_μB": 0, "structure": "One P lies between the sites, with 1 N at 1.79 Å, 1 P at 2.17 Å and 1 Si at 2.53 Å. One P lies on a 4-fold site of Si, with 3 N at 1.62 to 1.84 Å, 1 O at 1.69 Å and 1 P at 2.17 Å. A 4-fold site of Si is empty, 2.40 Å from the P and 2.83 Å from the P. Those two atoms are 2.17 Å apart. Of the host's other atoms, these have drawn together: Si–N from 3.21 to 2.04 Å.", "energy_eV": {"HSE06": -209.317}, "of_which_Kumagai_Oba_correction_eV": 3.914, "nearest_atoms": ["P 1.11 0.02 0.46", "P 0.09 -0.52 -1.38", "N -1.13 0.53 -1.53", "O 1.63 -0.15 -1.97", "N -0.25 -2.13 -0.81", "N 0.12 -0.83 1.68", "N -0.85 2.10 1.66", "N -0.28 -0.91 -3.14", "O -2.88 -0.10 1.41"], "next_state_found": {"method": "HSE06", "higher_by_eV": {"HSE06": 0.5}, "net_spin_μB": 0, "structure": "One P lies between the sites, with 2 N at 1.72 to 1.80 Å and 1 Si at 2.22 Å. One P lies between the sites, with 2 N at 1.68 to 1.82 Å and 1 O at 1.70 Å. A 4-fold site of Si is empty, 1.88 Å from the P and 1.38 Å from the P. A 4-fold site of Si is empty, 3.04 Å from the P and 2.48 Å from the P. The two empty sites are 3.04 Å apart. Those two atoms are 2.90 Å apart."}}, {"method": "HSE06", "charge": -5, "stable_for_fermi_levels_eV": null, "net_spin_μB": 1, "structure": "One P lies between the sites, with 2 N at 1.71 to 1.81 Å and 1 Si at 2.21 Å. One P lies between the sites, with 1 N at 1.65 Å and 1 O at 1.71 Å. A 4-fold site of Si is empty, 1.68 Å from the P and 1.96 Å from the P. A 4-fold site of Si is empty, 2.84 Å from the P and 2.46 Å from the P. The two empty sites are 3.04 Å apart. Those two atoms are 3.09 Å apart. Its largest moments, in μB, are 0.65 on P.", "energy_eV": {"HSE06": -201.215}, "of_which_Kumagai_Oba_correction_eV": 6.16}], "search": {"charges_tried": [-6, -5, -4, -3, -2, -1, 0, 1, 2], "r2SCAN_relaxations_in_the_small_cell": 508, "r2SCAN_relaxations_in_the_main_cell": 78, "HSE06_relaxations": 35}, "host_crystal": {"lattice": "relaxed in r²SCAN", "primitive_cell_Å": ["0.0000 0.0000 4.8561", "4.4422 2.7507 0.0000", "-4.4422 2.7507 0.0000"], "atoms_Å": ["Si -2.8714 3.5795 4.8557", "Si 2.8714 1.9219 2.4276", "Si 2.8714 3.5795 4.8557", "Si -2.8714 1.9219 2.4276", "O 0.0000 1.1598 0.2482", "O 0.0000 4.3416 2.6763", "N -2.5025 3.4336 3.1812", "N 2.5025 2.0679 0.7531", "N 2.5025 3.4336 3.1812", "N -2.5025 2.0679 0.7531"], "static_permittivity_in_r2SCAN_xx_yy_zz": [5.3, 6.1, 6.4], "supercells": {"small": {"atoms": 80, "nearest_image_Å": 10.4}, "main": {"atoms": 160, "nearest_image_Å": 13.5, "matrix": [[-2, 2, 1], [-2, -2, -1], [0, -2, 1]], "k_point": [0.23, 0.27, -0.25]}, "large": {"atoms": 320, "nearest_image_Å": 17.2}}}, "notes_on_the_results": {"notes_with_values_in_HSE06_unless_they_name_another_method": ["P_Si–P_Si(-4) has more electrons than such parts usually hold, near the conduction band, so some may be the host's own.", "P_Si–P_Si(-4) has a charge correction of 3.9 eV, so its energy is less sure.", "P_Si–P_Si(-4) fits a point charge poorly, so its correction may be off by 0.2 eV, by a rough estimate.", "P_Si(-3) has more electrons than such parts usually hold, near the conduction band, so some may be the host's own.", "P_Si(-5) has a state in which atoms of the host have left their sites, which isn't counted, whether the host or a guest holds the further electrons. It would lie under the more positive charges for a Fermi level above 6.44 eV."]}, "run_times": ["search of many r²SCAN relaxations, four at a time, in the small cell, 11 runs (80 atoms): 619 to 1,557 s each on 16 vCPUs (AMD EPYC, Intel Xeon).", "r²SCAN relaxation, in the main cell, 79 runs: 28 to 694 s each on 8 vCPUs (AMD EPYC, Intel Xeon).", "HSE06 band edges, in the primitive cell (10 atoms): 25 s on 32 vCPUs (AMD EPYC).", "r²SCAN band edges, in the primitive cell, 2 runs (10 atoms): 5 to 22 s each on 32 vCPUs (AMD EPYC).", "HSE06 relaxation, in the main cell, 36 runs: 5 to 12 s each on one H100.", "r²SCAN relaxation, in the large cell, 5 runs: 4 to 6 s each on one H100.", "PBE0 relaxation, in the main cell, 5 runs: 5 to 6 s each on one H100.", "PBE0 band edges, in the primitive cell (10 atoms): 18 s on 32 vCPUs (AMD EPYC)."]}